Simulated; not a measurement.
{"formula": "FeNi2", "space_group": "C2/m", "property": "magnetocrystalline anisotropy and orbital moments", "method": {"name": "r²SCAN with spin–orbit coupling, in the projected form, by second variation, summed by tetrahedra", "program": "dft", "known_error": "On 20 ferromagnetic metals in our tests, given their measured structures and orders, it had the measured easy direction for 16 and the anisotropy constant within a factor of two for 10, but another order can reverse its sign. r²SCAN has no unique form for spins that can tilt. On 60 random magnets with small cells, in the DFT code but with smearing, older PAW data and coarser k-meshes, the spin–orbit part in its multicollinear form, which we trust less, differed from the projected form's by a median of 21%, and had the other sign for 6. In the projected form, second variation came within 10% of self-consistent runs for 56 of the 58 of those that had both."}, "notes": ["The anisotropy field is 2K/M, the magnetic hardness is √(K/μ₀M²), and the bound on the energy product is for a coercivity as large as that field.", "The anisotropy is for 0 K, and includes the dipolar energy. We haven't tested the orbital moments against measurements.", "An element's sites are numbered as they come in the structure.", "The remaining notes are on the crystal's structure and ground state.", "r²SCAN puts the magnetic metals Cr, Fe and Co too low in energy beside many of their compounds, so one that has been made can seem unstable, most of all where that element is among its competing phases.", "r²SCAN can give a metal moments that are too large, or that the real one lacks, and can choose the wrong order."], "values": {"anisotropy_constant_MJ_per_m3": 0.17, "anisotropy_energy_meV_per_magnetic_atom": 0.012, "easy_axis": "[−0.10 0 1]", "hard_axis": "[1 0 0.93]", "direction_is_clear_of_the_k_point_error": true, "anisotropy_field_T": 0.28, "magnetic_hardness_parameter": 0.3, "bound_on_the_energy_product_kJ_per_m3": 283, "spin_magnetisation_T": 1.54, "orbital_moments_μB": {"spins along [−0.10 0 1]": {"Fe": 0.056, "Ni1": 0.049, "Ni2": 0.046}, "spins along b": {"Fe": 0.049, "Ni1": 0.053, "Ni2": 0.043}}}, "measured": ["Measured on FeNi2 (alloy, Fm-3m): saturation moment per atom 1.444 μB (2 K, SQUID)."], "structure": {"cell": {"a": 10.856, "b": 2.502, "c": 5.003, "beta": 103.78}, "sites": [["Fe", "4i", 0.1595, 0, 0.0845], ["Ni", "4i", 0.1698, 0, 0.5911], ["Ni", "4i", 0.4989, 0, 0.2581]], "relaxed_in": "r²SCAN", "starting_structure": "a calculated one from the Alexandria database"}, "ground_state": {"method": "r²SCAN", "program": "dft", "energy_above_hull_meV_per_atom": 62, "magnetic_order": "ferromagnetic"}, "notes_on_the_results": {"notes": ["Spin–orbit coupling is added to the collinear state by second variation. In r²SCAN the spin moments within atomic spheres are Fe 3.03, Ni1 0.78, Ni2 0.79 μB. The magnetic atoms are taken to be those of Fe, Ni1 and Ni2.", "The easiest direction is [−0.10 0 1]. Spins along b cost 0.0119 meV per magnetic atom more, and along [1 0 0.93], the hardest, 0.0262. The barrier between the first two is K = 0.173 MJ/m³, to within about 0.034 from the k-points and how they are summed.", "In meV per magnetic atom, the energy along b less that along [−0.10 0 1] is made of +0.0254 from spin–orbit coupling in second variation with smearing, +0.0002 from removing the smearing and −0.0137 from the dipolar fields between the atoms (without a sample's shape). Half the change in each element's spin–orbit energy is Fe +0.0345, Ni −0.0093. That splits what two elements cause together equally between them, and would add up to the first part if second order were exact.", "Orbital moments are means over a site's atoms, projected on orthogonalised (Löwdin) atomic orbitals, in second variation, and positive where parallel to the atom's spin.", "The dipolar part is summed over the spin density of the run without spin–orbit coupling. It leaves out each atom's field on itself, taking an atom to be all the points that lie nearest to it. With touching spheres as the atoms, it would be −0.0135 meV per magnetic atom, in place of −0.0137.", "In its projected form, r²SCAN sees the spin density only along the direction that is being tested, so a tilt of the spins away from that direction has no exchange field.", "The finest k-mesh has 4,800 points. The directions' energies are summed on it by tetrahedra, which have no smearing but converge more slowly with the k-mesh. The density, the spin and orbital moments and the elements' shares have a Gaussian smearing of 0.1 eV. The PAW data and the cutoff, of 561 eV, are the defaults of the DFT code.", "The remaining notes are on the crystal's structure and ground state.", "Another structure of this formula, one from Alexandria in space group I4_1/amd, lies 47 meV per atom below the crystal."]}, "run_times": {"this_property": ["r²SCAN single point (6 atoms, 600 k-points, spin-polarised): 26 s on 4 vCPUs (Intel Xeon).", "NumPy and SciPy, dipolar sum over the spin density: 2 s on 4 vCPUs (Intel Xeon).", "r²SCAN single point with force-theorem magnetic anisotropy, continued from the converged state (6 atoms, 600 k-points, 4,800-point k-mesh for the non-self-consistent bands, spin-polarised): 4.5 min on 4 vCPUs (Intel Xeon).", "Together these used 20 vCPU-minutes."]}}